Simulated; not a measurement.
{"formula": "C13H19NO5", "space_group": "P2_1", "property": "electric field gradients and quadrupole couplings", "method": {"name": "r²SCAN+rVV10", "program": "dft", "known_error": "In our tests on 74 crystals, 83 quadrupole couplings of various elements lay typically 10% from the measured ones, and within 25% four times in five, though small ones can be far off."}, "notes": ["The gradients are for atoms at rest. Vzz is the tensor's principal value of largest size. A coupling is the size of eQVzz/h, for the isotope's tabulated quadrupole moment Q (Stone, IAEA, INDC(NDS)-0833, 2021). A site's number counts its element's sites in the structure's order.", "Our tests had no ²H, and no ¹⁴N in a molecule. Where water or a CH₃, NH₃ or NH₄ group turns, a measured coupling is an average, and can be far smaller.", "The remaining notes are on the crystal's structure and ground state.", "In a crystal of molecules, the gap in r²SCAN+rVV10 was typically 35 to 45% narrower than by G₀W₀ in our tests."], "caution": "Some of these results are doubtful; see the notes after them.", "structure": {"cell": {"a": 5.403, "b": 8.254, "c": 14.427, "beta": 95.42}, "sites": [["C", "2a", 0.0347, 0, 0.131], ["C", "2a", 0.0237, 0.3125, 0.6189], ["C", "2a", 0.0768, 0.8977, 0.0471], ["C", "2a", 0.0806, 0.7214, 0.3321], ["C", "2a", 0.0935, 0.5898, 0.6651], ["C", "2a", 0.113, 0.4671, 0.5856], ["C", "2a", 0.1533, 0.0842, 0.2891], ["C", "2a", 0.1275, 0.4137, 0.0319], ["C", "2a", 0.214, 0.6736, 0.2539], ["C", "2a", 0.2338, 0.8584, 0.6904], ["C", "2a", 0.3416, 0.8308, 0.2241], ["C", "2a", 0.3302, 0.2903, 0.0278], ["C", "2a", 0.408, 0.3602, 0.4918], ["H", "2a", -0.0042, 0.5087, 0.5235], ["H", "2a", 0.0528, 0.4013, 0.0991], ["H", "2a", 0.1038, 0.7709, 0.0658], ["H", "2a", 0.0837, 0.6279, 0.1972], ["H", "2a", 0.1307, 0.8715, 0.7518], ["H", "2a", 0.1789, 0.2051, 0.2606], ["H", "2a", 0.2176, 0.5325, 0.031], ["H", "2a", 0.2518, 0.9405, 0.0233], ["H", "2a", 0.2485, 0.5656, 0.718], ["H", "2a", 0.2366, 0.9746, 0.6546], ["H", "2a", 0.3075, 0.0594, 0.3415], ["H", "2a", 0.3094, 0.4038, 0.4266], ["H", "2a", 0.3551, 0.5803, 0.2702], ["H", "2a", 0.3445, 0.2367, 0.5048], ["H", "2a", 0.4309, 0.8099, 0.1605], ["H", "2a", 0.3818, 0.7092, 0.8976], ["H", "2a", 0.4236, 0.8208, 0.7142], ["H", "2a", 0.3926, 0.857, 0.5132], ["H", "2a", 0.4848, 0.8629, 0.2792], ["O", "2a", 0.1077, 0.6185, 0.8759], ["O", "2a", 0.1202, 0.7453, 0.6258], ["O", "2a", 0.3613, 0.2069, 0.9602], ["O", "2a", 0.3652, 0.4646, 0.5668], ["O", "2a", 0.4761, 0.2838, 0.1073], ["N", "2a", 0.1692, 0.9681, 0.2124]], "relaxed_in": "r²SCAN+rVV10", "starting_structure": "a measured one from the Crystallography Open Database"}, "values": {"sites": {"C1": {"Vzz_1e21_V_per_m2": 3.56, "asymmetry": 0.49}, "C2": {"Vzz_1e21_V_per_m2": -2.75, "asymmetry": 0.3}, "C3": {"Vzz_1e21_V_per_m2": 0.95, "asymmetry": 0.56}, "C4": {"Vzz_1e21_V_per_m2": -2.86, "asymmetry": 0.43}, "C5": {"Vzz_1e21_V_per_m2": 3.15, "asymmetry": 0.35}, "C6": {"Vzz_1e21_V_per_m2": 2.89, "asymmetry": 0.61}, "C7": {"Vzz_1e21_V_per_m2": 3.28, "asymmetry": 0.48}, "C8": {"Vzz_1e21_V_per_m2": 0.93, "asymmetry": 0.84}, "C9": {"Vzz_1e21_V_per_m2": 1.37, "asymmetry": 0.55}, "C10": {"Vzz_1e21_V_per_m2": 3.95, "asymmetry": 0.11}, "C11": {"Vzz_1e21_V_per_m2": 3.18, "asymmetry": 0.69}, "C12": {"Vzz_1e21_V_per_m2": 3.98, "asymmetry": 0.89}, "C13": {"Vzz_1e21_V_per_m2": 4.16, "asymmetry": 0.15}, "H1": {"Vzz_1e21_V_per_m2": 2.53, "asymmetry": 0.05, "isotope": "2H", "quadrupole_coupling_size_MHz": 0.175, "highest_NQR_line_MHz": 0.133}, "H2": {"Vzz_1e21_V_per_m2": 2.8, "asymmetry": 0.05, "isotope": "2H", "quadrupole_coupling_size_MHz": 0.193, "highest_NQR_line_MHz": 0.147}, "H3": {"Vzz_1e21_V_per_m2": 2.82, "asymmetry": 0.06, "isotope": "2H", "quadrupole_coupling_size_MHz": 0.195, "highest_NQR_line_MHz": 0.149}, "H4": {"Vzz_1e21_V_per_m2": 2.71, "asymmetry": 0.03, "isotope": "2H", "quadrupole_coupling_size_MHz": 0.187, "highest_NQR_line_MHz": 0.142}, "H5": {"Vzz_1e21_V_per_m2": 2.7, "asymmetry": 0.09, "isotope": "2H", "quadrupole_coupling_size_MHz": 0.186, "highest_NQR_line_MHz": 0.144}, "H6": {"Vzz_1e21_V_per_m2": 2.7, "asymmetry": 0.07, "isotope": "2H", "quadrupole_coupling_size_MHz": 0.187, "highest_NQR_line_MHz": 0.143}, "H7": {"Vzz_1e21_V_per_m2": 2.67, "asymmetry": 0.03, "isotope": "2H", "quadrupole_coupling_size_MHz": 0.185, "highest_NQR_line_MHz": 0.14}, "H8": {"Vzz_1e21_V_per_m2": 2.7, "asymmetry": 0.04, "isotope": "2H", "quadrupole_coupling_size_MHz": 0.186, "highest_NQR_line_MHz": 0.142}, "H9": {"Vzz_1e21_V_per_m2": 2.59, "asymmetry": 0.07, "isotope": "2H", "quadrupole_coupling_size_MHz": 0.179, "highest_NQR_line_MHz": 0.137}, "H10": {"Vzz_1e21_V_per_m2": 2.73, "asymmetry": 0.09, "isotope": "2H", "quadrupole_coupling_size_MHz": 0.189, "highest_NQR_line_MHz": 0.146}, "H11": {"Vzz_1e21_V_per_m2": 2.58, "asymmetry": 0.08, "isotope": "2H", "quadrupole_coupling_size_MHz": 0.178, "highest_NQR_line_MHz": 0.137}, "H12": {"Vzz_1e21_V_per_m2": 2.69, "asymmetry": 0.09, "isotope": "2H", "quadrupole_coupling_size_MHz": 0.186, "highest_NQR_line_MHz": 0.144}, "H13": {"Vzz_1e21_V_per_m2": 2.75, "asymmetry": 0.02, "isotope": "2H", "quadrupole_coupling_size_MHz": 0.19, "highest_NQR_line_MHz": 0.143}, "H14": {"Vzz_1e21_V_per_m2": 2.67, "asymmetry": 0.09, "isotope": "2H", "quadrupole_coupling_size_MHz": 0.185, "highest_NQR_line_MHz": 0.143}, "H15": {"Vzz_1e21_V_per_m2": 2.63, "asymmetry": 0.06, "isotope": "2H", "quadrupole_coupling_size_MHz": 0.182, "highest_NQR_line_MHz": 0.139}, "H16": {"Vzz_1e21_V_per_m2": 2.99, "asymmetry": 0.1, "isotope": "2H", "quadrupole_coupling_size_MHz": 0.207, "highest_NQR_line_MHz": 0.16}, "H17": {"Vzz_1e21_V_per_m2": 2.69, "asymmetry": 0.09, "isotope": "2H", "quadrupole_coupling_size_MHz": 0.186, "highest_NQR_line_MHz": 0.143}, "H18": {"Vzz_1e21_V_per_m2": 2.78, "asymmetry": 0.08, "isotope": "2H", "quadrupole_coupling_size_MHz": 0.192, "highest_NQR_line_MHz": 0.148}, "H19": {"Vzz_1e21_V_per_m2": 2.66, "asymmetry": 0.07, "isotope": "2H", "quadrupole_coupling_size_MHz": 0.184, "highest_NQR_line_MHz": 0.141}, "O1": {"Vzz_1e21_V_per_m2": -14.6, "asymmetry": 0.45, "isotope": "17O", "quadrupole_coupling_size_MHz": 9.05, "highest_NQR_line_MHz": 2.62}, "O2": {"Vzz_1e21_V_per_m2": -19.1, "asymmetry": 0.93, "isotope": "17O", "quadrupole_coupling_size_MHz": 11.8, "highest_NQR_line_MHz": 3.16}, "O3": {"Vzz_1e21_V_per_m2": -14.6, "asymmetry": 0.04, "isotope": "17O", "quadrupole_coupling_size_MHz": 9.03, "highest_NQR_line_MHz": 2.71}, "O4": {"Vzz_1e21_V_per_m2": -19.4, "asymmetry": 0.88, "isotope": "17O", "quadrupole_coupling_size_MHz": 12.0, "highest_NQR_line_MHz": 3.24}, "O5": {"Vzz_1e21_V_per_m2": 12.9, "asymmetry": 0.28, "isotope": "17O", "quadrupole_coupling_size_MHz": 7.98, "highest_NQR_line_MHz": 2.36}, "N": {"Vzz_1e21_V_per_m2": -8.55, "asymmetry": 0.11, "Vzz_axis": "at 88° to its shortest bond (to C)", "isotope": "14N", "quadrupole_coupling_size_MHz": 4.23, "highest_NQR_line_MHz": 3.28}}}, "ground_state": {"method": "r²SCAN+rVV10", "program": "dft", "energy_above_hull_meV_per_atom": 239, "magnetic_order": "none"}, "notes_on_the_results": {"notes": ["Among the atoms of N, Vzz lies along 2 different directions.", "By Löwdin's projections, N's p orbital along the axis of Vzz holds 1.57 electrons, and the two across it 1.17 each on average. These counts move charge from anions to cations, so they compare only between sites with like neighbours, and to about 0.03 electron. In our tests such counts followed large changes of a gradient, but not always those of about 10%.", "Where the asymmetry is near 1, Vzz's sign and axis say little.", "The remaining notes are on the crystal's structure and ground state.", "Its volume ends 6% smaller than in the measured structure from which it began. The calculation leaves out thermal and zero-point expansion."]}, "run_times": {"this_property": ["r²SCAN+rVV10 single point with electric field gradients (76 atoms, 60 k-points): 34 s on 16 vCPUs (Intel Xeon).", "r²SCAN+rVV10 single point (76 atoms, 60 k-points): 54 s on 16 vCPUs (AMD EPYC).", "Together these used 23 vCPU-minutes."]}}